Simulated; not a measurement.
{"formula": "VIr3", "space_group": "Pmmn", "property": "Mössbauer parameters", "of": {"nucleus": "193Ir"}, "method": {"name": "r²SCAN", "program": "dft", "known_error": "These runs use's own PAW data, which differ from the ground state's."}, "notes": ["Spin–orbit coupling is left out, which can move the gradients at and beside Ir. In our tests it moved some heavy elements' by next to nothing, and Bi's in Bi₂Se₃ by over half."], "caution": "The crystal's structure or ground state is in some doubt; see the notes after the results.", "structure": {"origin_choice": 2, "cell": {"a": 4.317, "b": 5.429, "c": 4.712}, "sites": [["V", "2a", 0.25, 0.25, 0.1669], ["Ir", "2b", 0.25, 0.75, 0.1649], ["Ir", "4e", 0.25, 0.001, 0.6714]], "relaxed_in": "r²SCAN", "starting_structure": "a calculated one from the Alexandria database"}, "values": {"sites": {"Ir1": {"isomer_shift_mm_per_s": 0.75, "quadrupole_splitting_mm_per_s": -1.51, "Vzz_1e21_V_per_m2": -9.42, "asymmetry": 0.5, "Vzz_axis": "along a"}, "Ir2": {"isomer_shift_mm_per_s": 0.66, "quadrupole_splitting_mm_per_s": 1.04, "Vzz_1e21_V_per_m2": 6.12, "asymmetry": 0.79, "Vzz_axis": "at 55° to its shortest bond (to Ir)"}}, "mean_isomer_shift_mm_per_s": 0.69}, "ground_state": {"method": "r²SCAN", "program": "dft", "energy_above_hull_meV_per_atom": 57, "magnetic_order": "none"}, "notes_on_the_results": {"notes": ["The parameters are for atoms at rest. Velocities are for the γ ray of 73 keV. The splitting has the sign of eQVzz, for the ground level's tabulated quadrupole moment Q of +751 mb (Stone, IAEA, INDC(NDS)-0833, 2021). A site's number counts its element's sites in the structure's order.", "By Löwdin's projections in the DFT code, Ir1's d orbitals hold 7.86 electrons, and dxy + dx²−y² − (dxz + dyz)/2 − dz² is 0.00, with z along the axis of Vzz; Ir2's d orbitals hold 7.88 electrons, and dxy + dx²−y² − (dxz + dyz)/2 − dz² is +0.03, with z along the axis of Vzz. These counts move charge from anions to cations, so they compare only between sites with like neighbours, and to about 0.03 electron. A positive imbalance makes Vzz more positive, but uneven p orbitals, which aren't counted, often outweigh it.", "The isomer shift is against Ir metal, from the density at the nucleus by a straight line that is fitted to the measured shifts of 7 sites. So few sites make the known error itself unsure, and five of them are complex ions, which we calculated in salts of our own choice.", "The remaining notes are on the crystal's structure and ground state.", "The crystal lies 57 meV per atom above another structure of this formula, one from the Materials Project in space group P6_3/mmc.", "Another structure of this formula, a measured one (COD 1538096) in space group Pm-3m, lies 38 meV per atom below the crystal."]}, "run_times": {"this_property": ["r²SCAN single point with electric field gradients (8 atoms, 3,600 k-points): 2.5 min on 4 vCPUs (Intel Xeon).", "r²SCAN single point with electric field gradients on a coarser k-mesh as a check (8 atoms, 1,760 k-points): 47 s on 4 vCPUs (Intel Xeon).", "r²SCAN single point (8 atoms, 784 k-points): 53 s on 4 vCPUs (Intel Xeon).", "Together these used 16 vCPU-minutes."]}}